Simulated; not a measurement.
{"material": "amorphous Sc₀.₇Y₀.₃O₁.₅ on 4H-SiC", "family": "amorphous insulators on GaN and silicon carbide", "design": {"channel": "4H-SiC", "host": "Sc", "guest": "Y", "share": 0.3, "nitrogen": 0}, "what": "one cell of amorphous Sc₀.₇Y₀.₃O₁.₅", "formula": "Sc28Y12O60", "method": "Quenched from the melt with the learned potential PET-MAD, which also gave the vibrations, and relaxed with its cell in r²SCAN (our DFT code). The gap with vibrations is from one snapshot, so its difference from the gap at rest is noisy. A gap is at Γ. It passes over one filled level for every 20 anions, and up to as many empty ones that are spread over fewer than ten atoms. Our DFT code is version 0.2.0, and VASP is version 6.6.1, in our patched build r10. PET-MAD gives forces in two ways, as the gradient of its energy and by a quicker direct prediction, which needn't agree with it. This cell was quenched with the gradient, and the glasses in the method's own check against measurements with the direct forces. The optical permittivity is from r²SCAN in VASP.", "check_against_measurements": {"summary": "Barriers for holes were compared with 18 photoemission values from three groups, mostly of simple oxides on GaN. A change of insulator within one group's values was 0.63 eV off, against 1.03 eV for predicting no change, but among the metal oxides alone it was hardly better than predicting no change. Barriers for electrons failed the same check (1.6 eV off, no better than no change), and oxynitrides, the interface's own dipole and the other properties are unchecked.", "properties": {"barrier for holes": {"bar": "missed, with an error in a change of 0.63 eV, where 0.5 was allowed and predicting no change gives 1.03", "least_change_taken_as_resolved": "0.65 eV"}}, "failed": {"barrier for electrons": "an error in a change of 1.63 eV, against a bar of 0.50 and 1.60 for predicting no change"}}, "known_limit": "Against 12 measured cases on GaN and SiC, ten of this method's conduction edges were within about 0.8 eV, as often high as low. MgO's was about 3 eV too low, and that of an oxide of Al and Ti 1.5 eV too high. So a change in the barrier for electrons between insulators was no better than predicting none.", "caveats": ["By our own rule, a cell is partly crystallised if its cations' strongest Bragg peak is over half a perfect crystal's. Glassy ones have 0.15 to 0.4 of it, and some lie between.", "The hybrid's gaps of these glasses can miss those of real films by about 2 eV either way. Silica's is 9.9 eV against a measured 8.9 (Afanas'ev and Stesmans, 2000), and MgO's barriers on GaN are 2.3 eV for holes and 0.1 for electrons, against a measured 1.2 and 2.8 (Supardan and colleagues, 2019)."], "quench_ps": 13.8, "partly_crystallised": false, "density_g_cm3": 4.047, "optical_permittivity_zz": 4.017, "gap_ev": {"r2scan": 4.528, "hse06": 5.673, "dielectric_dependent_pbe0": 6.414, "dielectric_dependent_pbe0_with_vibrations": 6.231}, "cations": {"Sc": {"anions_around": 5.714, "median_bond_angstrom": 2.098}, "Y": {"anions_around": 6.333, "median_bond_angstrom": 2.282}}, "largest_force_left_ev_angstrom": 0.041, "structure_from_learned_potential": {"lattice_angstrom": [[11.045, 0.0, 0.0], [0.0, 11.045, 0.0], [0.0, 0.0, 11.045]], "sites_fractional": [["Sc", 0.6612, 0.3731, 0.6719], ["O", 0.79, 0.8139, 0.635], ["O", 0.7824, 0.044, 0.5452], ["Y", 0.8579, 0.5376, 0.1539], ["Sc", 0.6508, 0.1104, 0.8463], ["Sc", 0.4448, 0.1286, 0.6349], ["Y", 0.3278, 0.7389, 0.091], ["Sc", 0.3133, 0.512, 0.8608], ["O", 0.1905, 0.5337, 0.9854], ["O", 0.67, 0.3384, 0.4929], ["O", 0.762, 0.3808, 0.2544], ["Sc", 0.2237, 0.9431, 0.9039], ["O", 0.0359, 0.2829, 0.8881], ["Y", 0.4064, 0.2526, 0.0172], ["O", 0.2548, 0.3062, 0.1416], ["Sc", 0.8672, 0.3792, 0.857], ["Sc", 0.3363, 0.5526, 0.3159], ["O", 0.3681, 0.6101, 0.4823], ["Sc", 0.5527, 0.5976, 0.5329], ["Y", 0.2244, 0.7202, 0.5826], ["O", 0.2886, 0.0926, 0.7249], ["O", 0.7471, 0.5712, 0.5703], ["Y", 0.0355, 0.6494, 0.9267], ["O", 0.9187, 0.7126, 0.0809], ["Y", 0.0474, 0.8264, 0.1887], ["Sc", 0.069, 0.5292, 0.3584], ["O", 0.5737, 0.2247, 0.7218], ["O", 0.2665, 0.9061, 0.4977], ["Sc", 0.9441, 0.0289, 0.4692], ["Sc", 0.5896, 0.5646, 0.962], ["Sc", 0.5246, 0.9929, 0.1278], ["O", 0.5239, 0.4098, 0.0431], ["Y", 0.6759, 0.1645, 0.4112], ["O", 0.1343, 0.1944, 0.3309], ["Sc", 0.7835, 0.9568, 0.2452], ["Sc", 0.1704, 0.9813, 0.639], ["O", 0.6553, 0.736, 0.8929], ["Sc", 0.0987, 0.3763, 0.0487], ["O", 0.1851, 0.6558, 0.2622], ["O", 0.6668, 0.8631, 0.125], ["Sc", 0.9958, 0.4582, 0.6293], ["O", 0.6963, 0.4828, 0.8352], ["O", 0.0188, 0.8785, 0.5862], ["O", 0.1526, 0.8064, 0.0077], ["O", 0.8637, 0.1243, 0.3328], ["Y", 0.6295, 0.9061, 0.5579], ["Sc", 0.3403, 0.9638, 0.3423], ["O", 0.9021, 0.9564, 0.0987], ["O", 0.8957, 0.5999, 0.3395], ["O", 0.0184, 0.2032, 0.1173], ["O", 0.2602, 0.5663, 0.7016], ["O", 0.222, 0.4287, 0.4078], ["Sc", 0.7954, 0.8345, 0.9892], ["O", 0.0265, 0.4299, 0.21], ["O", 0.6237, 0.5753, 0.3607], ["Sc", 0.1841, 0.1229, 0.1581], ["Sc", 0.1337, 0.2622, 0.5004], ["O", 0.4459, 0.3954, 0.3104], ["O", 0.5451, 0.9864, 0.7305], ["O", 0.8508, 0.357, 0.6783], ["O", 0.9737, 0.3757, 0.4476], ["O", 0.9072, 0.78, 0.8463], ["O", 0.5129, 0.0558, 0.4802], ["O", 0.0554, 0.6174, 0.5263], ["O", 0.0645, 0.1172, 0.5729], ["O", 0.329, 0.2477, 0.516], ["Sc", 0.1828, 0.2224, 0.802], ["O", 0.5401, 0.7417, 0.6356], ["Sc", 0.3234, 0.4367, 0.5807], ["Sc", 0.7775, 0.4634, 0.4223], ["O", 0.1972, 0.9503, 0.2251], ["Sc", 0.5831, 0.4567, 0.2129], ["O", 0.4451, 0.8549, 0.2427], ["Sc", 0.5987, 0.7317, 0.248], ["O", 0.9514, 0.5553, 0.7697], ["O", 0.3766, 0.1155, 0.2283], ["O", 0.9374, 0.8854, 0.3458], ["Sc", 0.9601, 0.2688, 0.276], ["O", 0.059, 0.0109, 0.8139], ["O", 0.9445, 0.4764, 0.9937], ["Y", 0.8877, 0.7433, 0.4777], ["O", 0.6734, 0.5995, 0.1197], ["O", 0.5406, 0.1091, 0.9881], ["O", 0.26, 0.8402, 0.7486], ["O", 0.7906, 0.9858, 0.8684], ["Y", 0.9369, 0.1097, 0.9571], ["O", 0.227, 0.1147, 0.9775], ["O", 0.3171, 0.3305, 0.8585], ["Sc", 0.323, 0.2725, 0.3216], ["O", 0.4494, 0.6171, 0.1923], ["O", 0.4244, 0.6413, 0.9234], ["Sc", 0.9062, 0.9174, 0.7345], ["O", 0.3917, 0.893, 0.9832], ["O", 0.6413, 0.0709, 0.2407], ["O", 0.6979, 0.8264, 0.3753], ["Y", 0.4766, 0.8147, 0.8133], ["O", 0.4953, 0.4616, 0.6369], ["O", 0.7854, 0.2257, 0.9059], ["Y", 0.7729, 0.6541, 0.7512], ["O", 0.1487, 0.3549, 0.6572]]}, "structure_after_r2scan": {"lattice_angstrom": [[10.65, 0.163, -0.232], [0.163, 11.199, 0.062], [-0.232, 0.062, 11.31]], "sites_fractional": [["Sc", 0.6659, 0.3664, 0.662], ["O", 0.7926, 0.8126, 0.6361], ["O", 0.7785, 0.031, 0.5336], ["Y", 0.8622, 0.5454, 0.1545], ["Sc", 0.6453, 0.1136, 0.8483], ["Sc", 0.4402, 0.1294, 0.6293], ["Y", 0.3315, 0.7242, 0.0773], ["Sc", 0.3205, 0.5054, 0.8652], ["O", 0.2015, 0.5363, 0.9899], ["O", 0.6867, 0.3262, 0.4895], ["O", 0.7704, 0.3839, 0.2484], ["Sc", 0.2152, 0.9382, 0.911], ["O", 0.0407, 0.2884, 0.8922], ["Y", 0.4153, 0.2586, 0.0342], ["O", 0.2509, 0.2953, 0.1393], ["Sc", 0.867, 0.3824, 0.8578], ["Sc", 0.339, 0.5533, 0.3187], ["O", 0.3685, 0.6187, 0.4803], ["Sc", 0.5641, 0.6165, 0.5224], ["Y", 0.2255, 0.7233, 0.589], ["O", 0.2869, 0.1025, 0.7243], ["O", 0.7698, 0.5689, 0.5652], ["Y", 0.0338, 0.648, 0.9315], ["O", 0.9184, 0.7164, 0.0792], ["Y", 0.0518, 0.8197, 0.1961], ["Sc", 0.0681, 0.5313, 0.3634], ["O", 0.573, 0.2238, 0.713], ["O", 0.281, 0.9045, 0.5106], ["Sc", 0.9456, 0.0187, 0.4634], ["Sc", 0.5994, 0.5668, 0.9568], ["Sc", 0.5161, 0.9857, 0.128], ["O", 0.5225, 0.4187, 0.0329], ["Y", 0.6685, 0.1564, 0.4094], ["O", 0.1346, 0.2077, 0.3309], ["Sc", 0.7985, 0.9855, 0.2225], ["Sc", 0.1745, 0.9824, 0.6428], ["O", 0.6614, 0.7374, 0.8991], ["Sc", 0.0982, 0.3751, 0.054], ["O", 0.1792, 0.6546, 0.2647], ["O", 0.6755, 0.8653, 0.1355], ["Sc", 0.9881, 0.4663, 0.6298], ["O", 0.6941, 0.4853, 0.826], ["O", 0.0229, 0.8766, 0.5822], ["O", 0.1494, 0.8056, 0.0151], ["O", 0.8652, 0.1272, 0.3316], ["Y", 0.6193, 0.9031, 0.5662], ["Sc", 0.3452, 0.9598, 0.3509], ["O", 0.9132, 0.9645, 0.0894], ["O", 0.8902, 0.6057, 0.3363], ["O", 0.0045, 0.2136, 0.1177], ["O", 0.2728, 0.5629, 0.7036], ["O", 0.2309, 0.4321, 0.408], ["Sc", 0.7979, 0.8394, 0.9867], ["O", 0.0333, 0.4337, 0.2135], ["O", 0.618, 0.5569, 0.3583], ["Sc", 0.1754, 0.1187, 0.1667], ["Sc", 0.1313, 0.2649, 0.5001], ["O", 0.4441, 0.3854, 0.2853], ["O", 0.5405, 0.9869, 0.7301], ["O", 0.8599, 0.3534, 0.6837], ["O", 0.9733, 0.384, 0.4474], ["O", 0.9085, 0.7828, 0.8466], ["O", 0.5029, 0.0526, 0.4748], ["O", 0.0574, 0.6186, 0.5265], ["O", 0.0683, 0.1144, 0.5579], ["O", 0.3342, 0.253, 0.5158], ["Sc", 0.1829, 0.2352, 0.7945], ["O", 0.5527, 0.7336, 0.6559], ["Sc", 0.331, 0.4442, 0.5766], ["Sc", 0.778, 0.4589, 0.4176], ["O", 0.1806, 0.9561, 0.252], ["Sc", 0.5834, 0.4596, 0.2052], ["O", 0.4428, 0.8528, 0.24], ["Sc", 0.5977, 0.7301, 0.2533], ["O", 0.9543, 0.5558, 0.7732], ["O", 0.3709, 0.1075, 0.2344], ["O", 0.9139, 0.8804, 0.3378], ["Sc", 0.9511, 0.2779, 0.2719], ["O", 0.0576, 0.0105, 0.8022], ["O", 0.9398, 0.4814, 0.9949], ["Y", 0.8781, 0.7392, 0.4784], ["O", 0.6694, 0.6023, 0.12], ["O", 0.5356, 0.1051, 0.989], ["O", 0.2609, 0.8407, 0.7549], ["O", 0.7912, 0.9894, 0.8641], ["Y", 0.9496, 0.1128, 0.9515], ["O", 0.194, 0.0941, 0.9914], ["O", 0.3191, 0.3255, 0.8722], ["Sc", 0.3211, 0.2699, 0.3235], ["O", 0.4485, 0.6161, 0.1973], ["O", 0.4272, 0.6423, 0.9192], ["Sc", 0.9049, 0.9178, 0.7335], ["O", 0.3938, 0.8873, 0.9867], ["O", 0.6351, 0.0759, 0.2354], ["O", 0.6526, 0.7784, 0.4183], ["Y", 0.4754, 0.8188, 0.8162], ["O", 0.5116, 0.4676, 0.6123], ["O", 0.7838, 0.2282, 0.9012], ["Y", 0.7669, 0.6586, 0.7482], ["O", 0.1505, 0.3571, 0.6552]]}, "run_times": ["r²SCAN and HSE06 on the channel's crystal in our DFT code (8 atoms): 8 s on 16 vCPUs (Intel Xeon).", "melt and quench of the insulator on the channel with PET-MAD, 10 runs (280 atoms): 1,097 to 1,661 s each on 16 vCPUs (AMD EPYC).", "r²SCAN relaxation of the stack in our DFT code, 10 runs (376 atoms): 222 to 621 s each on 16 vCPUs (AMD EPYC, Intel Xeon).", "melt, quench and vibrations of the glass with PET-MAD, on its energy's gradient, 6 runs (100 atoms): 3,804 to 4,006 s each on 4 vCPUs (AMD EPYC).", "r²SCAN relaxation of the glass in our DFT code, 6 runs (100 atoms): 79 to 200 s each on 16 vCPUs (AMD EPYC, Intel Xeon).", "levels of the glass in our DFT code, once with HSE06 and twice with dielectric-dependent PBE0, 6 runs (100 atoms): 194 to 535 s each on 16 vCPUs (AMD EPYC, Intel Xeon)."]}